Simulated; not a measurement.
{"formula": "CaMgZnIn", "space_group": "F-43m", "property": "relaxed structure and formation energy", "method": {"name": "r²SCAN", "program": "dft", "known_error": "On alloys and other crystals with few anions or none in our tests, it missed measured formation enthalpies by 0.05 eV per atom and volumes by 1.5% on average. Its competing phases and elements may have used any of our builds. Put on one zero, their energies agreed within 0.13 meV per atom in nine of ten, but about one magnetic run in fifty ended in another state."}, "notes": ["A learned potential took the relaxation's first steps, and DFT finished it. No distortion of lower symmetry was looked for, except any that an order of spins or orbitals brings, so the crystal may be unstable against one.", "The hull is built from a list of measured and predicted phases of these elements, in the same method. Most of those were relaxed by a learned potential and then loosely by DFT, which in a few left the potential's cell as it was.", "The states at the Fermi level are averaged over about 0.1 eV.", "Our list of phases has no other structure of this formula, so none was compared."], "values": {"formation_energy_eV_per_atom": -0.291, "energy_above_hull_meV_per_atom": 80, "cohesive_energy_eV_per_atom": 2.21, "band_gap_eV": 0.0, "states_at_fermi_level_per_eV_per_atom": 0.26, "unenhanced_sommerfeld_coefficient_mJ_per_K2_per_mol_of_atoms": 0.62, "density_g_per_cm3": 4.48, "volume_Å3_per_atom": 22.67, "magnetic_order": "none", "dimensions_of_bonding": 3, "is_polar": false, "nearest_neighbours_Å": {"Ca–In": 3.09, "Mg–Zn": 3.09}, "neighbours": {"Ca": "4 In at 3.09 Å, 4 Zn at 3.09 Å and 6 Mg at 3.57 Å", "Mg": "4 Zn at 3.09 Å, 4 In at 3.09 Å and 6 Ca at 3.57 Å", "Zn": "4 Mg at 3.09 Å and 4 Ca at 3.09 Å", "In": "4 Ca at 3.09 Å and 4 Mg at 3.09 Å"}, "shortest_distances_of_other_pairs_Å": {"Zn–In": 3.57}, "lowest_mixture_of_other_formulas": [{"formula": "CaMgIn", "space_group": "P-62m", "share_of_atoms": 0.536, "formation_energy_eV_per_atom": -0.419, "structure_is_from": "OQMD"}, {"formula": "CaMgZn5", "space_group": "Pnma", "share_of_atoms": 0.25, "formation_energy_eV_per_atom": -0.263, "structure_is_from": "Alexandria"}, {"formula": "CaIn2", "space_group": "P6_3/mmc", "share_of_atoms": 0.107, "formation_energy_eV_per_atom": -0.594, "structure_is_from": "the Materials Project"}, {"formula": "MgZn2", "space_group": "P6_3/mmc", "share_of_atoms": 0.107, "formation_energy_eV_per_atom": -0.165, "structure_is_from": "the Materials Project"}], "energy_above_that_mixture_meV_per_atom": 80}, "structure": {"cell": {"a": 7.132}, "sites": [["Ca", "4a", 0, 0, 0], ["Mg", "4b", 0.5, 0.5, 0.5], ["Zn", "4c", 0.25, 0.25, 0.25], ["In", "4d", 0.75, 0.75, 0.75]], "relaxed_in": "r²SCAN", "before_relaxation": {"source": "a calculated one from the Alexandria database", "space_group": "F-43m", "cell": {"a": 7.185}, "sites": [["Ca", "4a", 0, 0, 0], ["Mg", "4b", 0.5, 0.5, 0.5], ["Zn", "4c", 0.25, 0.25, 0.25], ["In", "4d", 0.75, 0.75, 0.75]]}}, "notes_on_the_results": {"notes": ["The formation energy is relative to fcc Ca, hcp Mg, hcp Zn and tetragonal In.", "No lower state came from starting with parallel or opposed spins."]}, "run_times": {"relaxation_and_ground_state": ["The learned potential PET-MAD, first guess at the structure, which DFT may not use (4 atoms): 12 s on 4 vCPUs (AMD EPYC).", "r²SCAN single point, 8 runs: from 3 s (4 atoms, 432 k-points, light settings) to 24 s (8 atoms, 256 k-points, spin-polarised, light settings) on 4 vCPUs (AMD EPYC), summing to 70 s.", "r²SCAN relaxation, 2 runs (4 atoms, 4 steps): 14 s (432 k-points) and 14 s (13×13×13 k-mesh) on 4 vCPUs (AMD EPYC).", "r²SCAN single point with band energies (4 atoms, 8×8×8 k-mesh, bands at 96 k-points): 11 s on 4 vCPUs (AMD EPYC).", "Together these used 8.1 vCPU-minutes."]}}